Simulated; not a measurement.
{"formula": "InSb2Se3", "space_group": "P-3m1", "property": "shifts of the vibrations at Γ with pressure", "method": {"name": "harmonic modes at Γ, from force constants by displacements in r²SCAN+rVV10, in cells with 2% less and more volume, with the shape and atoms relaxed", "program": "The DFT code, with our own scripts for the modes and their slopes", "known_error": "In our only test on a metal, Sb, the slope was nearly twice the measured one, while in 14 insulators without moments, half of 62 measured slopes, all under 10 cm⁻¹ per GPa, were met within 0.4."}, "notes": ["A Grüneisen parameter is −d ln ν/d ln V, and a slope is that times the frequency over the bulk modulus, both at zero pressure and 0 K.", "Under 50 cm⁻¹ neither a Grüneisen parameter nor a slope counts as a value, since a small error in the forces can change them much.", "In our tests, two codes' Grüneisen parameters differed by up to 0.15 for lines above 170 cm⁻¹, and mostly by up to 0.4 for those from 90 to 150, and none under 90 was compared. For a line near 90 cm⁻¹ that pressure softens fast, they were −5.9 and −4.4.", "In our tests on 20 non-magnetic metals in r²SCAN, 1.5 times the k-points along each axis changed the highest line's Grüneisen parameter by 3% or less in 18, and by 10 and 14% in the other two.", "The k-points can move a metal's low modes far: in our tests a denser mesh raised one by half in one metal, and made a large imaginary one real in another.", "The values leave out spin–orbit coupling.", "The remaining notes are on the crystal's structure and ground state.", "The ground state's two gaps alone don't show whether spin–orbit coupling has inverted the bands."], "caution": "Some of these results are doubtful; see the notes after them.", "values": {"highest_mode_slope_cm-1_per_GPa": -0.4, "highest_mode_gruneisen_parameter": -0.04, "least_gruneisen_parameter_of_modes_from_50_cm-1": -0.19, "modes": [{"frequency_cm-1": 16, "symmetry": "Eg", "allowed_in": "Raman", "gruneisen_parameter": null, "slope_cm-1_per_GPa": null, "kinetic_energy_and_motion": "Se 43%, Sb 31%, In 25%"}, {"frequency_cm-1": 18, "symmetry": "Eu", "allowed_in": "infrared", "gruneisen_parameter": null, "slope_cm-1_per_GPa": null, "kinetic_energy_and_motion": "Sb 67%, In 20%"}, {"frequency_cm-1": 24, "symmetry": "A1g", "allowed_in": "Raman", "gruneisen_parameter": null, "slope_cm-1_per_GPa": null, "kinetic_energy_and_motion": "Se 50%, Sb 27%, In 23%"}, {"frequency_cm-1": 29, "symmetry": "A2u", "allowed_in": "infrared", "gruneisen_parameter": null, "slope_cm-1_per_GPa": null, "kinetic_energy_and_motion": "Sb 82%"}, {"frequency_cm-1": 38, "symmetry": "Eu", "allowed_in": "infrared", "gruneisen_parameter": null, "slope_cm-1_per_GPa": null, "kinetic_energy_and_motion": "Se 42%, Sb 38%, In 20%"}, {"frequency_cm-1": 40, "symmetry": "Eg", "allowed_in": "Raman", "gruneisen_parameter": null, "slope_cm-1_per_GPa": null, "kinetic_energy_and_motion": "Se 48%, In 36%, Sb 16%"}, {"frequency_cm-1": 70, "symmetry": "Eu", "allowed_in": "infrared", "gruneisen_parameter": 2.4, "slope_cm-1_per_GPa": 6.8, "kinetic_energy_and_motion": "Se 56%, Sb 44%; stretches Sb–Se"}, {"frequency_cm-1": 71, "symmetry": "Eg", "allowed_in": "Raman", "gruneisen_parameter": 2.6, "slope_cm-1_per_GPa": 7.4, "kinetic_energy_and_motion": "Se 57%, Sb 43%; stretches Sb–Se"}, {"frequency_cm-1": 80, "symmetry": "A2u", "allowed_in": "infrared", "gruneisen_parameter": 0.6, "slope_cm-1_per_GPa": 1.8, "kinetic_energy_and_motion": "Se 51%, Sb 26%, In 23%"}, {"frequency_cm-1": 83, "symmetry": "A1g", "allowed_in": "Raman", "gruneisen_parameter": 0.9, "slope_cm-1_per_GPa": 3.0, "kinetic_energy_and_motion": "Se 51%, In 27%, Sb 22%"}, {"frequency_cm-1": 137, "symmetry": "Eu", "allowed_in": "infrared", "gruneisen_parameter": 0.4, "slope_cm-1_per_GPa": 2.3, "kinetic_energy_and_motion": "Se 90%; stretches Sb–Se"}, {"frequency_cm-1": 137, "symmetry": "Eg", "allowed_in": "Raman", "gruneisen_parameter": 0.4, "slope_cm-1_per_GPa": 2.2, "kinetic_energy_and_motion": "Se 90%; stretches Sb–Se"}, {"frequency_cm-1": 152, "symmetry": "A2u", "allowed_in": "infrared", "gruneisen_parameter": 0.1, "slope_cm-1_per_GPa": 0.6, "kinetic_energy_and_motion": "Se 90%; stretches In–Se and Sb–Se"}, {"frequency_cm-1": 159, "symmetry": "A1g", "allowed_in": "Raman", "gruneisen_parameter": 0.3, "slope_cm-1_per_GPa": 1.7, "kinetic_energy_and_motion": "Se 96%; stretches In–Se and Sb–Se"}, {"frequency_cm-1": 164, "symmetry": "Eu", "allowed_in": "infrared", "gruneisen_parameter": 0.4, "slope_cm-1_per_GPa": 2.4, "kinetic_energy_and_motion": "Se 59%, In 41%; stretches In–Se"}, {"frequency_cm-1": 168, "symmetry": "Eg", "allowed_in": "Raman", "gruneisen_parameter": 0.2, "slope_cm-1_per_GPa": 1.0, "kinetic_energy_and_motion": "Sb 100%"}, {"frequency_cm-1": 169, "symmetry": "Eg", "allowed_in": "Raman", "gruneisen_parameter": 0.7, "slope_cm-1_per_GPa": 4.3, "kinetic_energy_and_motion": "Se 61%, In 38%; stretches In–Se"}, {"frequency_cm-1": 184, "symmetry": "A2u", "allowed_in": "infrared", "gruneisen_parameter": -0.19, "slope_cm-1_per_GPa": -1.4, "kinetic_energy_and_motion": "Se 60%, In 34%; stretches In–Se"}, {"frequency_cm-1": 197, "symmetry": "A1g", "allowed_in": "Raman", "gruneisen_parameter": 0.09, "slope_cm-1_per_GPa": 0.7, "kinetic_energy_and_motion": "Se 53%, In 40%; stretches In–Se"}, {"frequency_cm-1": 201, "symmetry": "A2u", "allowed_in": "infrared", "gruneisen_parameter": 0.06, "slope_cm-1_per_GPa": 0.5, "kinetic_energy_and_motion": "Se 49%, Sb 42%; stretches Sb–Se"}, {"frequency_cm-1": 201, "symmetry": "A1g", "allowed_in": "Raman", "gruneisen_parameter": -0.07, "slope_cm-1_per_GPa": -0.6, "kinetic_energy_and_motion": "Sb 50%, Se 43%; stretches Sb–Se"}, {"frequency_cm-1": 206, "symmetry": "A1g", "allowed_in": "Raman", "gruneisen_parameter": -0.04, "slope_cm-1_per_GPa": -0.4, "kinetic_energy_and_motion": "Sb 94%"}], "bulk_modulus_GPa": 25, "percent_change_of_axes_for_1_percent_of_volume": {"a": 0.04, "c": 0.92}}, "structure": {"cell": {"a": 4.046, "c": 23.286}, "sites": [["In", "2c", 0, 0, 0.1202], ["Sb", "2d", "1/3", "2/3", 0.2771], ["Sb", "2d", "1/3", "2/3", 0.5349], ["Se", "2c", 0, 0, 0.3428], ["Se", "2d", "1/3", "2/3", 0.0649], ["Se", "2d", "1/3", "2/3", 0.8024]], "relaxed_in": "r²SCAN+rVV10", "starting_structure": "a calculated one, made by putting other elements into a structure from the Materials Project or the Crystallography Open Database and relaxing it with the learned potential PET-OMat"}, "ground_state": {"method": "r²SCAN+rVV10", "program": "dft", "energy_above_hull_meV_per_atom": 26, "magnetic_order": "none"}, "notes_on_the_results": {"notes": ["If it's really a metal, free electrons largely hide the infrared lines.", "The lowest frequency is too near zero to tell whether the crystal would distort, since for such a vibration a real one under 20 cm⁻¹ can't be told from an imaginary one.", "In its harmonic spectrum, by frozen waves, a mode at Γ or on the zone's boundary is too soft, beside the calculation's noise, to be sure of its frequency or that it's real.", "The remaining notes are on the crystal's structure and ground state.", "The ground state's bands, in r²SCAN+rVV10, touch or overlap only slightly, and that functional can close a real gap."]}, "run_times": {"this_property": ["r²SCAN+rVV10 relaxation in a fixed cell (12 atoms, 144 k-points, 4 steps): 9 s on 16 vCPUs (AMD EPYC).", "r²SCAN+rVV10 relaxation in a fixed cell (12 atoms, 144 k-points, 5 steps): 55 s on 4 vCPUs (Intel Xeon 6975P-C).", "r²SCAN+rVV10 relaxation in a fixed cell (12 atoms, 144 k-points, 5 steps): 4 s on one H100 GPU.", "r²SCAN+rVV10 relaxation in a fixed cell, 2 runs (12 atoms, 144 k-points): 11 s (4 steps) and 18 s (3 steps) on 16 vCPUs.", "r²SCAN+rVV10 finite-difference Γ-point phonons with their ground state, 3 runs (12 atoms, 288 k-points): 6.7 to 17 min each on 16 vCPUs, summing to 36 min.", "Together these used 9.8 vCPU-hours and 4 s of an H100."]}}